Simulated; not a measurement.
{"formula": "CH4MoN2O4", "space_group": "P2/c", "property": "orbital make-up of the electronic states", "method": {"name": "r²SCAN+rVV10, with Löwdin's projections of the states", "program": "our DFT code", "known_error": "In our tests on 61 crystals, our DFT code and VASP agreed within 0.05 eV on a centre and 1 point on a share nine times in ten, but another choice of orbitals often changes a share by 10 to 60% of itself, and typically moves a centre by 0.1 eV, or by 0.3 for an early metal's d and 0.7 for a metal's p."}, "notes": ["Our DFT code projects the states on free atoms' orbitals, made orthogonal by Löwdin's method, and our own script averages over energy, so counts and shares are approximate.", "A shell's centre is the mean energy of the middle 80% of its filled states, over all its element's atoms, and its marks are the means around their 10% and 90% points. Its count includes its share of the bonds, so a formally empty shell has one too.", "What a shell has below the lowest energy that is counted, as in the 2s bands of N, O and F, is left out, so its count can be short.", "Energies are from the valence-band top, and states are counted down to −12 eV. A shell may have gaps between its marks, so its centre is a mean and needn't be a level. Weight in a distant band can pull a mark far out, and the centre too.", "The shares of the highest filled and the lowest empty state are means over any states that are degenerate with them. Those within 0.3 eV can differ, since a flatter band nearby can outweigh that state.", "The rest of the states lies in shells that aren't named, such as most elements' outer s, or in no orbital, as between the atoms. Most metals' empty p shells aren't projected on, so their neighbours' counts and shares take in part of that weight.", "The remaining notes are on the crystal's structure and ground state.", "The gap in r²SCAN+rVV10 is typically 20 to 30% too narrow, by our tests."], "values": {"filled_shells": {"Mo 4d": {"electrons_per_atom": 3.4, "centre_eV": -4.03, "lower_mark_eV": -5.9, "upper_mark_eV": -2.9}, "C 2p": {"electrons_per_atom": 1.6, "centre_eV": -6.15, "lower_mark_eV": -8.1, "upper_mark_eV": -3.6}, "O 2p": {"electrons_per_atom": 4.7, "centre_eV": -2.59, "lower_mark_eV": -5.8, "upper_mark_eV": -0.9}, "N 2p": {"electrons_per_atom": 4.2, "centre_eV": -4.83, "lower_mark_eV": -9.1, "upper_mark_eV": -0.3}, "H 1s": {"electrons_per_atom": 0.5, "centre_eV": -7.22, "lower_mark_eV": -9.9, "upper_mark_eV": -5.1}}, "shares_within_0.3_eV_of_the_valence_band_top_percent": {"N 2p": 84, "O 2p": 13, "the rest": 2}, "shares_within_0.3_eV_of_the_conduction_band_bottom_percent": {"Mo 4d": 62, "O 2p": 34, "the rest": 4}, "shares_of_the_highest_filled_state_percent": {"N 2p": 85, "O 2p": 12, "the rest": 2}, "shares_of_the_lowest_empty_state_percent": {"Mo 4d": 63, "O 2p": 34, "the rest": 3}}, "structure": {"cell": {"a": 7.481, "b": 7.325, "c": 12.967, "beta": 91.51}, "sites": [["Mo", "2e", 0, 0.02, 0.25], ["Mo", "4g", 0.3292, 0.2542, 0.6602], ["C", "2f", 0.5, 0.1356, 0.25], ["C", "4g", 0.1742, 0.3098, 0.8997], ["O", "2f", 0.5, 0.6244, 0.25], ["O", "2f", 0.5, 0.9604, 0.25], ["O", "4g", 0.1274, 0.162, 0.3261], ["O", "4g", 0.1625, 0.0595, 0.6479], ["O", "4g", 0.1682, 0.2279, 0.8124], ["O", "4g", 0.205, 0.4433, 0.6263], ["O", "4g", 0.4473, 0.2077, 0.5526], ["N", "4g", 0.1439, 0.2181, 0.9862], ["N", "4g", 0.2111, 0.4874, 0.905], ["N", "4g", 0.4688, 0.2268, 0.1627], ["H", "4g", 0.1498, 0.0806, 0.9859], ["H", "4g", 0.1555, 0.2826, 0.0549], ["H", "4g", 0.2049, 0.4507, 0.4747], ["H", "4g", 0.1886, 0.4329, 0.3424], ["H", "4g", 0.4868, 0.1642, 0.0941], ["H", "4g", 0.4818, 0.3641, 0.1637]], "relaxed_in": "r²SCAN+rVV10", "starting_structure": "a measured one from the Crystallography Open Database"}, "ground_state": {"method": "r²SCAN+rVV10", "program": "our DFT code", "energy_above_hull_meV_per_atom": 21, "magnetic_order": "none"}, "run_times": {"this_property": ["Our DFT code, r²SCAN+rVV10 single point with density of states (72 atoms, 48 k-points, 320-point k-mesh for the density of states): 3.4 min on 16 vCPUs (AMD EPYC)."]}}